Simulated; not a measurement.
{"formula": "SiPN3", "space_group": "Cc", "property": "band gap", "method": {"name": "HSE06, without phonons or spin–orbit coupling, but for the values that name the coupling", "program": "dft", "known_error": "In our tests on crystals other than halides to which it gave 4 to 6 eV, HSE06 missed 14 measured band gaps by 0.4 eV on average, nearly always too narrow, and 28 edges of absorption by as much, either way."}, "notes": ["HSE06's band edges were sought on its k-mesh, at points where the ground state's bands lie at or near their edges, and where its own levels pointed to a narrower gap. So a place that symmetry doesn't fix is usually taken from those bands, and is only rough.", "Coordinates of k are in the reciprocal axes of the conventional cell."], "caution": "The crystal's structure or ground state is in some doubt; see the notes after the results.", "structure": {"cell": {"a": 5.249, "b": 9.133, "c": 9.361, "beta": 90.18}, "sites": [["Si", "4a", 0, 0.1593, 0], ["Si", "4a", 0.1761, 0.3388, 0.2485], ["P", "4a", 0.0059, 0.1713, 0.4949], ["P", "4a", 0.1845, 0.331, 0.7462], ["N", "4a", 0.0749, 0.011, 0.4651], ["N", "4a", 0.1056, 0.4897, 0.7161], ["N", "4a", 0.2097, 0.2894, 0.4254], ["N", "4a", 0.222, 0.279, 0.919], ["N", "4a", 0.4612, 0.2844, 0.6749], ["N", "4a", 0.4698, 0.2848, 0.1693]], "relaxed_in": "r²SCAN", "starting_structure": "a calculated one from the Alexandria database"}, "values": {"band_gap_eV": 5.4, "gap_type": "indirect", "valence_top_at": "near k = (0, 0, 0.38)", "conduction_bottom_at": "Γ", "least_direct_gap_eV": 5.51, "least_direct_gap_at": "near k = (0.04, 0, −0.09)", "band_gap_with_spin_orbit_eV": 5.4}, "ground_state": {"method": "r²SCAN", "program": "dft", "energy_above_hull_meV_per_atom": 17, "band_gap_eV": 4.49, "magnetic_order": "none"}, "notes_on_the_results": {"notes": ["At their nearest, the two edges' k-points lie 0.26 Å⁻¹ apart.", "Spin–orbit coupling doesn't change the gap in r²SCAN on this structure, and so is taken not to change HSE06's.", "The remaining notes are on the crystal's structure and ground state.", "Another structure of this formula, one from the Materials Project in space group P2_1, lies 8 meV per atom below the crystal."]}, "run_times": {"this_property": ["HSE06 single point with band energies (20 atoms, 24 k-points, bands at 4 k-points): 18 s on 16 vCPUs (AMD EPYC).", "r²SCAN+SOC single point with band energies (20 atoms, 48 k-points, with a search for the band edges over many further k-points): 43 s on 16 vCPUs (AMD EPYC).", "Together these used 16 vCPU-minutes.", "Of these, the runs added for a study of the band edges with spin–orbit coupling (methods run: r²SCAN+SOC) used 11 vCPU-minutes.", "A calculation may also rest on runs that weren't added for it."]}}